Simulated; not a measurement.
{"formula": "Li2LaBiSe4", "space_group": "P2/m", "property": "spin–orbit splittings at the band edges", "method": {"name": "r²SCAN with spin–orbit coupling", "program": "dft", "known_error": "In our tests on 11 semiconductors with no atom heavier than tellurium, r²SCAN's split-off energies were typically 5% under the measured ones (in Carrier and Wei, arXiv:cond-mat/0403409), while its gaps are usually too narrow, and its spin splittings have had only one test against measurement (Sakano et al., arXiv:1205.3005)."}, "notes": ["The bands, and so the gap, were made self-consistent with spin–orbit coupling, with no atom moved.", "The crystal has an inversion, which with time reversal keeps every level twofold, so no band's spins are split.", "Coordinates of k are in the reciprocal axes of the conventional cell.", "The remaining notes are on the crystal's structure and ground state.", "Without spin–orbit coupling, the gap in r²SCAN+rVV10 of a compound of Pb, Bi or Po can be far wider than the real one, as it is in PbTe and Bi₂Te₃.", "With spin–orbit coupling a gap in r²SCAN+rVV10 is usually too narrow, so it needn't be nearer the real one than the gap without."], "values": {"r²SCAN_gap_without_the_coupling_eV": 1.73, "r²SCAN_gap_with_the_coupling_eV": 1.29, "valence_top_at": "zone-boundary point k = (0, 0.5, 0)", "conduction_bottom_at": "Γ", "valence_spin_splitting_meV": 0, "valence_spin_splitting_coefficient_α_eV_Å": 0, "conduction_spin_splitting_meV": 0, "conduction_spin_splitting_coefficient_α_eV_Å": 0}, "structure": {"cell": {"a": 6.948, "b": 4.193, "c": 7.239, "beta": 110.27}, "sites": [["Li", "1a", 0, 0, 0], ["Li", "1f", 0, 0.5, 0.5], ["La", "1e", 0.5, 0.5, 0], ["Bi", "1g", 0.5, 0, 0.5], ["Se", "2m", 0.2358, 0, 0.7405], ["Se", "2n", 0.2353, 0.5, 0.2514]], "relaxed_in": "r²SCAN+rVV10", "starting_structure": "a calculated one from the Alexandria database"}, "ground_state": {"method": "r²SCAN+rVV10", "program": "dft", "energy_above_hull_meV_per_atom": 25, "magnetic_order": "none"}, "notes_on_the_results": {"notes": ["Without the coupling, neither edge is a threefold level that lies clear of the other bands, so no split-off energy is given."]}, "run_times": {"this_property": ["r²SCAN single point, 2 runs (8 atoms): 4 s (48 k-points) and 8 s (200 k-points) on 4 vCPUs (AMD EPYC).", "r²SCAN single point with band energies, 2 runs (8 atoms, 48 k-points): 8 s (bands at 52 k-points) and 39 s (bands at 114 k-points) on 4 vCPUs.", "r²SCAN+SOC single point with band energies (8 atoms, 48 k-points, with a search for the band edges over many further k-points): 5 s on 16 vCPUs (AMD EPYC).", "Together these used 5.3 vCPU-minutes."]}}